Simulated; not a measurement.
{"formula": "Ta2Sb2S7", "space_group": "Imm2", "property": "point defect", "of": {"defect": "Br on S's site", "site": ["S", "4d", 0, 0.3909, 0.5844]}, "method": {"name": "HSE06 supercell at one k-point, with the atoms held where r²SCAN+rVV10 left them after a search in PBEsol, and corrected for its size", "program": "VASP 6.6.1, with our DFT code for the band gap and the permittivities, and pydefect 0.10.1 for the correction"}, "notes": ["Charges from +1 to −1 were calculated, in a supercell of 55 atoms whose images lie 12.2 Å apart. There, at one mean-value k-point, away from Γ, VASP relaxed twelve defect structures with PBEsol, and then, with r²SCAN+rVV10, the best at each charge that the defect held. A relaxation stops, often at its first step in the second functional, once it is predicted to gain under 4 meV more in the first or 8 meV in the second, and that gain is counted. One that runs out of steps may have up to 50 meV left. The size correction (after Kumagai and Oba) uses a static permittivity of 10 to 81 by axis. Of three sites it is on the one that is lowest at a charge of +1, by 0.29 and 0.36 eV in PBEsol. Its other charges were started only there, and on another site its levels may differ. Of the four sites that S has, only three were calculated.", "Only the nearest neighbours are listed, so longer bonds may be left out.", "A shallow level's depth isn't the hybrid's own, since the model takes its mass and permittivity from the study in r²SCAN."], "caution": "Some of these results are doubtful; see the notes after them.", "values": {"host_band_gap_eV": 0.65, "stable_charges": [1, 0], "further_charges_may_be_stable": true, "transition_levels": [{"charges": "+1/0", "above_valence_band_eV": 0.64, "below_conduction_band_eV": 0.01, "kind": "shallow donor"}]}, "structure": {"cell": {"a": 3.467, "b": 13.276, "c": 12.176}, "sites": [["Ta", "2a", 0, 0, 0], ["Ta", "2b", 0, 0.5, 0.2583], ["Sb", "4d", 0, 0.2009, 0.5314], ["S", "2a", 0, 0, 0.6011], ["S", "4d", 0, 0.1147, 0.8477], ["S", "4d", 0, 0.3072, 0.1767], ["S", "4d", 0, 0.3909, 0.5844]], "relaxed_in": "r²SCAN+rVV10", "starting_structure": "a calculated one from the Alexandria database"}, "ground_state": {"method": "r²SCAN+rVV10", "program": "our DFT code", "energy_above_hull_meV_per_atom": 108, "magnetic_order": "none"}, "notes_on_the_results": {"notes": ["VASP then ran HSE06 on two of the defect's structures and on the perfect cell, with the atoms held. Those are the states that were stable in r²SCAN or might become so, and the hybrid hasn't tested any other charge. The valence-band top is the perfect cell's highest level, moved by r²SCAN's step from its k-point to the true top, and the gap of 0.7 eV is HSE06's by our DFT code. These values leave out spin–orbit coupling, which narrows the ground state's gap by 0.02 eV.", "As the Fermi level rises through the gap, the defect's charge goes from +1 to 0. (+1/0) is shallow: no deeper state of its electron was found, and a hydrogen-like model with a calculated band mass of 0.61 free-electron masses binds it by roughly 0.014 eV. No negative state was found to be stable in the gap.", "Counting from the valence-band top, the study from r²SCAN+rVV10's energies, in the same gap, has (+1/0) shallow, about 0.014 eV from the conduction-band bottom by a hydrogen-like model.", "At a charge of +1, it has 2 Ta at 2.65 Å, 1 Sb at 2.95 Å and 1 S at 2.97 Å, where S had 2 Ta at 2.48 Å, 1 Sb at 2.60 Å and 1 S at 2.90 Å.", "In HSE06 some of the charge is in a band at a charge of 0, so that state is left out.", "At a charge of −1 the extra electrons spread widely from each of the search's usual starting structures that settled in PBEsol, whose conduction band lies too low. A DX centre isn't ruled out.", "These further numbers aren't settled. A state at a charge of 0 isn't counted, since some of the charge is in a band. If it is counted, then by HSE06's own states, at +1 and 0, (+1/0) lies 0.11 eV inside the conduction band. The energy of so spread an electron depends on the cell. At its one k-point, the perfect crystal's lowest empty level lies 0.39 eV above the conduction-band bottom, and the electron gains up to 0.09 eV by exchange with itself.", "The remaining notes are on the crystal's structure and ground state.", "In r²SCAN+rVV10, a gap as narrow as this crystal's is often half the real one, or less."], "on_the_method": {"known_error": "Twenty donors' levels were 0.13 eV from measured ones on average, but the eight deeper than 0.1 eV were 0.3 off and the worst 1.2."}}, "run_times": {"this_property": ["Our DFT code, r²SCAN single point, 2 runs (11 atoms): 8 s (48 k-points) and 16 s (135 k-points) on 4 vCPUs (AMD EPYC).", "Our DFT code, r²SCAN single point with band energies (11 atoms, 81 k-points, bands at 102 k-points): 15 s on 16 vCPUs (AMD EPYC).", "Our DFT code, r²SCAN single point with band energies, 2 runs (11 atoms, 81 k-points): 17 s (bands at 4 k-points) and 24 s (bands at 41 k-points) on 4 vCPUs.", "Our DFT code, HSE06 single point with band energies (11 atoms, 81 k-points, bands at 7 k-points): 3.1 min on 16 vCPUs (Intel Xeon).", "Our DFT code, HSE06 single point (11 atoms, 81 k-points): 1.7 min on 16 vCPUs (Intel Xeon).", "Our DFT code, r²SCAN DFPT Γ-point phonons, permittivity and Born charges with their ground state (11 atoms, 135 k-points, further k-points of its own for the field's response): 3.1 min on 16 vCPUs (Intel Xeon).", "Our DFT code, r²SCAN DFPT Γ-point phonons with their ground state (11 atoms, 640 k-points): 7.6 min on 16 vCPUs (Intel Xeon).", "pydefect, finite-size charge corrections, 12 runs: 2 to 3 s each on 4 vCPUs (AMD EPYC), summing to 29 s.", "Its runs, timed or not, include those on the perfect crystal, and the semilocal search for the defect's structures."]}}